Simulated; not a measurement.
{"formula": "Co2Ni4Ga2C", "space_group": "P4/mmm", "property": "plasma frequency and Fermi velocity", "method": {"name": "r²SCAN", "program": "The DFT code and BoltzTraP2 26.3.1", "known_error": "In our tests on 28 metals, its plasma frequencies missed the measured ones by 13% in the median and were mostly too high, most of all in the magnets Fe and FeSn, at 1.7 and 2.6 times the measured."}, "notes": ["BoltzTraP2 interpolated the bands from 480 irreducible k-points. The sums over the Fermi surface are at 300 K, without spin–orbit coupling, averaged over magnetic domains. The plasma frequency is Drude's, unscreened. All electrons are taken to have one mean free path λ, which isn't calculated. Correlations that make electrons heavier are left out.", "These are the figures of the magnetic order that is given, and can change much with that order.", "The remaining notes are on the crystal's structure and ground state.", "r²SCAN puts the magnetic metals Cr, Fe and Co too low in energy beside many of their compounds, so one that has been made can seem unstable, most of all where that element is among its competing phases.", "r²SCAN can give a metal moments that are too large, or that the real one lacks, and can choose the wrong order."], "caution": "Some of these results are doubtful; see the notes after them.", "values": {"plasma_frequency_eV": 1.42, "rms_fermi_velocity_1e5_m_per_s": 2.03, "resistivity_times_mean_free_path_1e-16_ohm_m2": 51.2, "lowest_plasma_frequency_eV": 1.41, "highest_plasma_frequency_eV": 1.45, "resistivity_times_mean_free_path_along_best_axis_1e-16_ohm_m2": 50.7, "resistivity_times_mean_free_path_along_worst_axis_1e-16_ohm_m2": 52.3}, "structure": {"cell": {"a": 3.674, "c": 7.075}, "sites": [["Co", "2e", 0, 0.5, 0.5], ["Ni", "2f", 0, 0.5, 0], ["Ni", "2g", 0, 0, 0.237], ["Ga", "2h", 0.5, 0.5, 0.2382], ["C", "1b", 0, 0, 0.5]], "relaxed_in": "r²SCAN", "starting_structure": "a calculated one, made by putting other elements into a structure from the Materials Project or the Crystallography Open Database and relaxing it with the learned potential PET-OMat"}, "ground_state": {"method": "r²SCAN", "program": "dft", "energy_above_hull_meV_per_atom": 76, "magnetic_order": "antiferromagnetic"}, "notes_on_the_results": {"notes": ["The plasma frequency is 1.41 eV in the ab plane and 1.45 along c, with a root mean square of 1.42. On their own k-mesh, these sums have 0.20 states per eV and atom at the Fermi level.", "The resistivity times λ is 50.7 × 10⁻¹⁶ Ω m² in the ab plane and 52.3 along c, with a harmonic mean of 51.2.", "In this method it has few carriers, whose number rests on a slight overlap of the bands, so these figures are only rough."]}, "run_times": {"this_property": ["r²SCAN single point with band energies, 6 runs (18 atoms, 490 k-points, spin-polarised): from 45 s (bands at 240 k-points) to 96 s (bands at 320 k-points) on 16 vCPUs (AMD EPYC), summing to 6.9 min.", "BoltzTraP2, band interpolation and Boltzmann transport, 3 runs (18 atoms, 22 bands): from 6 s (80 irreducible k-points) to 9 s (480 irreducible k-points) on 4 vCPUs (AMD EPYC), summing to 22 s.", "Together these used 1.9 vCPU-hours."]}}